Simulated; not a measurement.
{"formula": "AuSb2O6", "space_group": "P2_1/c", "property": "effective masses", "method": {"name": "HSE06 without spin–orbit coupling or phonons, as the bare bands' conductivity masses, averaged over each edge's carriers at 300 K", "program": "dft"}, "notes": ["Holes at 300 K, from the DFT code's levels in HSE06, without spin–orbit coupling, which isn't set up here for magnets. The sums are on a k-mesh of 2,400 points, which is filled where there are carriers. HSE06's levels were found at 1,134 distinct points, and give a gap of 0.29 eV.", "Spin–orbit coupling on its heavy atoms can change the masses markedly.", "The remaining notes are on the crystal's structure and ground state.", "Without a U, r²SCAN can turn an insulating oxide or halide with moments into a metal.", "r²SCAN can give a metal moments that are too large, or that the real one lacks, and can choose the wrong order."], "caution": "Some of these results are doubtful; see the notes after them.", "values": {"electron_mass_mₑ": 0.34, "electron_mass_in_the_lightest_direction_mₑ": 0.26, "electron_mass_in_the_heaviest_direction_mₑ": 0.41, "electron_density_of_states_mass_mₑ": 0.36, "effective_density_of_conduction_states_at_300_K_per_cm3": 5.4e+18, "hole_mass_mₑ": 2.9, "hole_mass_in_the_lightest_direction_mₑ": 1.8, "hole_mass_in_the_heaviest_direction_mₑ": 10, "hole_density_of_states_mass_mₑ": 5.4, "effective_density_of_valence_states_at_300_K_per_cm3": 3.2e+20}, "structure": {"cell": {"a": 4.805, "b": 4.778, "c": 10.656, "beta": 114.9}, "sites": [["Au", "2a", 0, 0, 0], ["Sb", "4e", 0.3335, 0.0295, 0.3315], ["O", "4e", 0.005, 0.1902, 0.8212], ["O", "4e", 0.3253, 0.6911, 0.9934], ["O", "4e", 0.375, 0.2152, 0.6972]], "relaxed_in": "r²SCAN", "starting_structure": "a guess, made by putting other elements into another crystal's structure, and relaxing or resizing it with learned potentials"}, "ground_state": {"method": "r²SCAN", "program": "dft", "energy_above_hull_meV_per_atom": 95, "magnetic_order": "antiferromagnetic"}, "notes_on_the_results": {"notes": ["Electrons at 300 K, from the DFT code's levels in HSE06, without spin–orbit coupling, which isn't set up here for magnets. The sums are on a k-mesh of 7,680 points, which is filled where there are carriers. HSE06's levels were found at 108 distinct points, and give a gap of 0.29 eV.", "Over all their valleys, the conductivity mass is 0.26 mₑ at 7° from c, 0.37 at 7° from the normal to the bc plane and 0.41 along b, with a harmonic mean of 0.34. The density-of-states mass is 0.36 mₑ, and so the complexity factor is 1.1, which is that mass over the conductivity mass's harmonic mean in all three directions, both unrounded, to the power 3/2. Among the calculated states within 0.1 eV of the edge, the next band of its spin lies at least 1.93 eV higher at the same wavevector.", "The magnetic cell is twice as large as the crystal's primitive cell. That folds the bands, so the next band can be the same one, brought from another wavevector.", "In these bands the largest site moment is 0.53 μB, against r²SCAN's 0.41 μB. The masses are averaged over any magnetic domains, with the moments held in their order, which a real crystal may have lost at 300 K.", "The least direct gap is only 0.40 eV. Light masses often go nearly as that gap, and then share HSE06's error in it. Their mean at 300 K can be well above the mass at the edge itself.", "Over all their valleys, the conductivity mass is 1.84 mₑ along b, 2.59 at 4° from a and 10.3 at 4° from the normal to the ab plane, with a harmonic mean of 2.92. The density-of-states mass is 5.40 mₑ, and so the complexity factor is 2.5, which is that mass over the conductivity mass's harmonic mean in all three directions, both unrounded, to the power 3/2. Somewhere among the calculated states within 0.1 eV of the edge, the band meets the next of its spin.", "The remaining notes are on the crystal's structure and ground state.", "Learned potentials relaxed some other structures of this formula and put them higher, and DFT didn't calculate them, so one may still be lower."], "on_the_method": {"known_error": "We have no test on magnets or on so narrow a gap, and in our tests on 15 crystals without moments and with gaps over 1 eV, HSE06's electron masses were typically 10% from the measured ones, while holes' are less sure."}}, "run_times": {"this_property": ["HSE06 single point with band energies, 165 runs (36 atoms, 48 k-points, spin-polarised): from 10 min (bands at 1 k-point) to 46 min (bands at 8 k-points) on 32 vCPUs, summing to 50 h."]}}